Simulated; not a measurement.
{"formula": "La2Ta3O8S2", "space_group": "Pnnm", "property": "point defect", "of": {"defect": "F on O's site", "site": ["O", "8h", 0.2129, 0.7226, 0.25]}, "method": {"name": "HSE06 supercell at one k-point, with the atoms held where r²SCAN left them after a search in PBEsol, and corrected for its size", "program": "VASP 6.6.1, with our DFT code for the band gap and the permittivities, and pydefect 0.10.1 for the correction"}, "notes": ["Charges from +1 to −1 were calculated, in a supercell of 120 atoms whose images lie 12.5 Å apart. There, at one mean-value k-point, away from Γ, VASP relaxed eleven defect structures with PBEsol, and then, with r²SCAN, the best at each charge that the defect held. A relaxation stops, often at its first step in the second functional, once it is predicted to gain under 4 meV more in the first or 8 meV in the second, and that gain is counted. One that runs out of steps may have up to 50 meV left. The size correction (after Kumagai and Oba) uses a static permittivity of 17 to 29 by axis. Of three sites it is on the one that is lowest at a charge of +1, by 0.00 and 0.27 eV in PBEsol. Its other charges were started only there, and on another site its levels may differ. Of the five sites that O has, only three were calculated.", "Only the nearest neighbours are listed, so longer bonds may be left out.", "The remaining notes are on the crystal's structure and ground state.", "The gap in r²SCAN is typically 20 to 30% too narrow, by our tests."], "caution": "Some of these results are doubtful; see the notes after them.", "structure": {"cell": {"a": 9.893, "b": 11.83, "c": 7.657}, "sites": [["La", "4g", 0.2055, 0.3353, 0], ["La", "4g", 0.2713, 0.8449, 0], ["Ta", "4e", 0, 0, 0.287], ["Ta", "8h", 0.1365, 0.5809, 0.2502], ["O", "4g", 0.1332, 0.554, 0], ["O", "4g", 0.3493, 0.0498, 0], ["O", "8h", 0.0558, 0.3976, 0.2559], ["O", "8h", 0.1969, 0.9756, 0.2656], ["O", "8h", 0.2129, 0.7226, 0.25], ["S", "4g", 0.0195, 0.1327, 0], ["S", "4g", 0.4822, 0.6536, 0]], "relaxed_in": "r²SCAN", "starting_structure": "a calculated one from the Materials Project"}, "values": {"host_band_gap_eV": 1.8, "stable_charges": [1, 0], "further_charges_may_be_stable": true, "transition_levels": [{"charges": "+1/0", "above_valence_band_eV": 1.22, "below_conduction_band_eV": 0.58}]}, "ground_state": {"method": "r²SCAN", "program": "our DFT code", "energy_above_hull_meV_per_atom": 0, "magnetic_order": "none"}, "notes_on_the_results": {"notes": ["VASP then ran HSE06 on three of the defect's structures and on the perfect cell, with the atoms held. Those are the states that were stable in r²SCAN or might become so, and the hybrid hasn't tested any other charge. The valence-band top is the perfect cell's highest level, moved by r²SCAN's step from its k-point to the true top, and the gap of 1.8 eV is HSE06's by our DFT code. These values leave out spin–orbit coupling, which narrows the ground state's gap by 0.02 eV.", "As the Fermi level rises through the gap, the defect's charge goes from +1 to 0. (+1/0) lies 1.22 eV above the valence-band top and 0.58 eV below the conduction-band bottom. No negative state was found to be stable in the gap (but no starting structure put a second electron into the first one's distortion).", "Counting from the valence-band top, the study from r²SCAN's energies, in the same gap, has (+1/0) at 1.05 eV. That study's energy at a charge of 0 isn't plain r²SCAN's, whose self-interaction tends to spread a carrier. The trapped electron's energy is taken from its orbital, as calculated in the same structure without that carrier.", "At a charge of +1, it has 1 Ta at 2.02 Å, where O had 1 Ta at 1.84 Å. At a charge of 0, with one unpaired electron and 58% of the atoms' spin on one Ta, it has 1 Ta at 2.07 Å and 2 La at 2.51 Å, where O had 1 Ta at 1.84 Å and 2 La at 2.47 Å.", "With self-interaction taken out, the study in r²SCAN traps an electron 0.76 eV from the conduction-band bottom, at a charge of 0. Methods can differ by half an eV or more on such a carrier, even on one structure.", "At a charge of −1 the extra electrons spread widely from each of the search's usual starting structures that settled in PBEsol, whose conduction band lies too low. So three distorted starting structures were relaxed again at a k-point where that band lies 0.06 eV higher. None gave a settled structure with those electrons localised in the gap. A DX centre isn't ruled out."], "on_the_method": {"known_error": "Twenty donors' levels were 0.13 eV from measured ones on average, but the eight deeper than 0.1 eV were 0.3 off and the worst 1.2."}}, "run_times": {"this_property": ["Our DFT code, r²SCAN single point (60 atoms, 12 k-points): 35 s on 4 vCPUs (AMD EPYC).", "Our DFT code, HSE06 single point with band energies (60 atoms, 12 k-points, bands at 2 k-points): 12 min on 32 vCPUs (AMD EPYC).", "Our DFT code, r²SCAN single point with band energies (60 atoms, 24 k-points, bands at 4 k-points): 19 s on 16 vCPUs (AMD EPYC).", "Our DFT code, r²SCAN DFPT Γ-point phonons, permittivity and Born charges with their ground state (60 atoms, 24 k-points, further k-points of its own for the field's response): 13 min on 16 vCPUs (Intel Xeon).", "pydefect, finite-size charge corrections, 18 runs: 2 to 4 s each on 4 vCPUs, summing to 52 s.", "Its runs, timed or not, include those on the perfect crystal, and the semilocal search for the defect's structures."]}}